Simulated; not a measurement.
{"formula": "Sr2GaO3Br", "space_group": "P4/nmm", "property": "refractive index and optical absorption", "method": {"name": "r²SCAN+rVV10 by independent particles, moved to HSE06's gap, without excitons, local fields, phonons or spin–orbit coupling", "program": "dft", "known_error": "In our tests on 54 crystals with direct gaps over 1.2 eV, it missed the refractive index measured below the gap by 3% on average, while Abbe numbers were about a quarter too high, and absorption near the edge was often only half the measured."}, "notes": ["Local fields would lower the index and the absorption most for light polarised perpendicular to its layers. In our tests on four layered semiconductors, that index less the one within the layers was 0.2 to 0.6 too high, so a large birefringence may be half the real one, and a small one many times too small or of the wrong sign.", "The remaining notes are on the crystal's structure and ground state.", "The gap in r²SCAN+rVV10 is typically 20 to 30% too narrow, by our tests."], "values": {"refractive_index_at_long_wavelengths": 1.89, "electronic_permittivity": 3.56, "refractive_index_at_589_nm": 1.92, "birefringence_at_long_wavelengths": 0.006, "birefringence_at_589_nm": 0.006, "abbe_number": 38, "onset_of_direct_absorption_at_1_per_μm_eV": 4.5, "onset_above_band_gap_eV": 0.41, "onset_of_direct_absorption_at_10_per_μm_eV": 5.16, "direct_absorption_at_589_nm_per_μm": 0, "efficiency_of_an_ideal_solar_cell_0.5_μm_thick_by_direct_absorption_percent": 0.0}, "structure": {"origin_choice": 2, "cell": {"a": 3.88, "c": 15.373}, "sites": [["Sr", "2c", 0.25, 0.25, 0.0883], ["Sr", "2c", 0.25, 0.25, 0.321], ["Ga", "2c", 0.25, 0.25, 0.8084], ["O", "2c", 0.25, 0.25, 0.9299], ["O", "4f", 0.75, 0.25, 0.215], ["Br", "2c", 0.25, 0.25, 0.5863]], "relaxed_in": "r²SCAN+rVV10", "starting_structure": "a calculated one, made by putting other elements into a structure from the Materials Project or the Crystallography Open Database and relaxing it with the learned potential PET-OMat"}, "ground_state": {"method": "r²SCAN+rVV10", "program": "dft", "energy_above_hull_meV_per_atom": 0, "magnetic_order": "none"}, "notes_on_the_results": {"notes": ["Every transition is moved up by 0.92 eV, which makes the least direct gap 4.49 eV, as in HSE06. The band gap in HSE06 is 4.09 eV, and without phonons nothing is absorbed between the two.", "The transition across r²SCAN+rVV10's least direct gap, at Γ, is allowed: its Kane energy 2|p|²/m is 4.09 eV, as a mean over polarisations (6.1 across c and 0.00 along c). That is summed over the 2 transitions within about 0.03 eV of the lowest. Another strong transition lies only 0.04 eV higher, and isn't counted.", "The polarisations' onsets lie close together: their spread, from where one reaches 1 per μm to where all do, is 0.04 eV.", "Up to 11 eV, the mean ε₂, smoothed by 0.1 eV, has peaks of 6.4 at 8.2 eV and 5.3 at 9.6 eV.", "The onsets share the error of HSE06's gap. In our tests on crystals other than halides to which it gave 4 to 6 eV, HSE06 missed 14 measured band gaps by 0.4 eV on average, nearly always too narrow, and 28 edges of absorption by as much, either way."]}, "run_times": {"this_property": ["HSE06 single point with band energies (14 atoms, 36 k-points, bands at 2 k-points): 20 s on 16 vCPUs (Intel Xeon).", "r²SCAN+rVV10 single point with independent-particle optics (14 atoms, 72 k-points, 36-point k-mesh for the optics, 126 bands, k·p interpolation between the k-points): 2.3 min on 4 vCPUs (Intel Xeon).", "r²SCAN+rVV10 single point with independent-particle optics (14 atoms, 72 k-points, 1 k-point for the optics, 47 empty bands): 37 s on 4 vCPUs (Intel Xeon).", "Together these used 17 vCPU-minutes."]}}